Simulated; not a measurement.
{"formula": "Tl2NiCl2F2", "space_group": "C2/m", "property": "magnetic ordering temperature, exchange couplings and magnons", "method": {"name": "r²SCAN+U+rVV10 (U = 2.4 eV on Ni) fit to collinear orders' energies, with a classical Monte Carlo", "program": "The DFT code and UppASD 6.0.2", "known_error": "On oxides and fluorides with a U it was mostly too low, and came within a quarter of the measured ordering temperature for 7 of 9 in our first test but only 1 of 11 in a second, where it gave 0.1 to 2 times the measured one, and it was far too high for a ferromagnetic iodide."}, "notes": ["The couplings are from the energies of collinear orders, with the relaxed crystal held. 14 runs were made, in cells of up to 28 atoms. The k-meshes have 18 to 40 points.", "The Curie–Weiss temperature is much rougher than an ordering temperature, and can have the wrong sign where couplings compete.", "A coupling's neighbours are the number of such pairs that an atom of its first site has, on average.", "With the same couplings, quantum spins S would have mean-field and Curie–Weiss temperatures (S + 1)/S times as large as these classical ones.", "With a U the couplings and magnons may still be too strong. Classical spins order too low, which can hide that in the temperature.", "The values leave out spin–orbit coupling.", "The remaining notes are on the crystal's structure and ground state.", "In our tests on five chlorides and bromides, the gap in r²SCAN with a U was up to 1.5 eV too narrow. We have tested no fluoride, whose gap may be several eV too narrow.", "r²SCAN+U+rVV10 can choose the wrong magnetic order, or give one to a crystal that really has none."], "caution": "Some of these results are doubtful; see the notes after them.", "structure": {"cell": {"a": 12.323, "b": 3.6, "c": 7.629, "beta": 120.38}, "sites": [["Tl", "4i", 0.1725, 0, 0.7125], ["Ni", "2a", 0, 0, 0], ["Cl", "4i", 0.4467, 0, 0.7515], ["F", "4i", 0.1738, 0, 0.0534]], "relaxed_in": "r²SCAN+U+rVV10 (U = 2.4 eV on Ni)", "starting_structure": "a calculated one from the Alexandria database"}, "values": {"neel_temperature_K": 5.3, "mean_field_temperature_K": 20, "curie_weiss_temperature_K": 15, "model_keeps_the_order": true, "magnon_bandwidth_meV": 11, "fastest_magnon_speed_km_per_s": 0.78, "mean_spins_with_what_they_induce_μB": {"Ni": 2.0}, "chief_couplings": [{"pair": "Ni–Ni", "distance_Å": 3.6, "neighbours": 2, "spins": "parallel", "J_meV": 2.56}, {"pair": "Ni–Ni", "distance_Å": 7.2, "neighbours": 2, "spins": "parallel", "J_meV": -0.26}, {"pair": "Ni–Ni", "distance_Å": 7.2, "neighbours": 4, "spins": "opposed", "J_meV": -0.16}]}, "ground_state": {"method": "r²SCAN+U+rVV10", "program": "dft", "energy_above_hull_meV_per_atom": 45, "magnetic_order": "antiferromagnetic"}, "notes_on_the_results": {"notes": ["They are fitted to E = −Σ J e·e over pairs of unit vectors, so a positive J favours parallel spins. There are 4 couplings, out to 7.2 Å, which take in those of longer bonds. Of the couplings, 1 is too small to tell from none, and taken as none. The fit misses the energies by 0.19 meV per spin, where those energies span 5.5 meV per spin. So large a misfit could hide weak couplings that matter, so the results are rough.", "All of one atom's couplings add up to: Ni +5.23 meV. In such a sum each counts as positive where it favours this order. In the model, parallel spins lie 0.63 meV per spin above this order, with the structure held.", "In the model this order is stable against every small turn, so no spiral, canting or other order lies lower.", "In one direction its order has next to no stiffness, since its layers or chains are hardly coupled or since couplings cancel, and a lone layer or chain of such spins never quite orders. So the Monte Carlo's figure is only an estimate: the temperature at which the order spreads across the finite sample that was simulated, or across one of its layers. Whether and where the real crystal orders would depend on its anisotropy and on quantum fluctuations, which are left out.", "The magnons are from linear spin-wave theory without anisotropy. The long waves' speed in the slowest direction couldn't be settled."]}, "run_times": {"this_property": ["r²SCAN+U+rVV10 single point, 6 runs (14 atoms, spin-polarised): from 33 s to 53 s (both of those: 40 k-points) on 4 vCPUs (Intel Xeon), summing to 4.3 min.", "r²SCAN+U+rVV10 single point, 8 runs (spin-polarised): from 7 s (28 atoms, 18 k-points) to 23 s (28 atoms, 3×3×3 k-mesh) on 16 vCPUs, summing to 2.0 min.", "UppASD, classical Heisenberg Monte Carlo temperature scan with the model's ground state and spin waves (2 spins and 8 couplings per cell, supercells of some thousands of spins): 18 s on 16 vCPUs (AMD EPYC).", "Together these used 55 vCPU-minutes."]}}